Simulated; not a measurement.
{"material": "amorphous Sb₅₈Ga₆Te₃₀S₆", "family": "infrared chalcogenide glasses", "design": {"base": "Sb", "second": "S", "second_percent": 6, "third": "Te", "third_percent": 30, "fourth": "Ga", "fourth_percent": 6}, "nominal_atomic_percent": {"Ga": 6.0, "S": 6.0, "Sb": 58.0, "Te": 30.0}, "method": "One cell of this glass, which learned potentials quenched from the melt and DFT then relaxed. One cell's values scatter about the glass's. The melts were cooled under a load, which was chosen to bring six trial glasses near their measured densities. So fast a quench leaves more disorder than a real glass has, and the composition may really crystallise or unmix. The cells were relaxed in r²SCAN+rVV10 at one k-point, without spin, first by VASP and then more tightly by our DFT code, which moved this cell's atoms by up to 0.05 Å. The density, the neighbours, the spectrum and HSE06's levels are our DFT code's, of the cells as it left them. The moduli, the formation energy and any dielectric constant are VASP's, of the cells as VASP had left them. A cell counts as relaxed if no force is over 0.15 eV/Å. A learned potential proposes how the ions follow a strain or a field, and directions in which it slides are pinned. That can leave one cell's modulus a fifth too high. The moduli are Voigt's averages, an upper bound. Neighbours are counted within 0.4 Å of the sum of their covalent radii but not across four-membered rings, and their means are over the atoms. The mean bond length averages each kind of bond's median. The formation energy is from the elements' crystals and molecules, whose runs had their own cutoff and k-meshes, with no correction. The electrons' responses are plain r²SCAN's. The spectrum is our DFT code's, of independent electrons on a 2×2×2 mesh, with the empty bands raised by HSE06's shift. Tauc's line is fitted where α is 100,000 to 400,000 per cm. The index is at 1550 nm, from that spectrum alone. The index leaves out the defects' absorption, below the Tauc gap or under 0.25 eV in r²SCAN. A nearly gapless cell's index can be a fifth from the others'. In plain r²SCAN this cell's gap is 0.29 eV at Γ, but 0.18 eV on the spectrum's mesh, so a gap at Γ overstates its band gap.", "check_against_measurements": {"summary": "Against measurements on chalcogenide films and glasses, this method's mean error, and its root-mean-square error in a change, were: density 3% low and 4% (32 cases, and 1 with no value); Young's modulus 14% low and 20% (32 cases); index 7% high and 11% (18 cases); dielectric constant κ 4% high and 24% (8 cases, and 2 with no value); Tauc gap 22% low and 29% (27 cases). Over amorphous materials of all sorts, they were 1% high and 2% for 50 bond lengths, and 1% high and 13% for 53 coordination numbers. Between like materials the Tauc gap did no better than predicting no change. There were too few cases to judge dielectric constant κ. No formation energy or thermal conductivity was compared. The check didn't have our DFT code's relaxation, spectra and levels, so the errors with those are untested.", "properties": {"density": {"bar": "met", "least_change_taken_as_resolved": "10%"}, "Young's modulus": {"bar": "missed, with an error in a change of 20%, against a bar of 13% and 44% for predicting no change", "least_change_taken_as_resolved": "22%"}, "refractive index": {"bar": "missed, with an error in a change of 11%, against a bar of 3.5% and 22% for predicting no change", "least_change_taken_as_resolved": "13%"}, "mean bond length": {"bar": "missed, with an error in a change of 2.7% among films, against a bar of 2% and 22% for predicting no change", "least_change_taken_as_resolved": "4%"}, "mean coordination number": {"bar": "missed, with an error in a change of 13% (15% among films), against a bar of 10% and 69% for predicting no change", "least_change_taken_as_resolved": "17%"}}, "failed": {"Tauc gap, between like materials": "an error in a change of 29%, against a bar of 9% and 24% for predicting no change"}}, "atoms_in_the_cell": {"Ga": 6, "S": 6, "Sb": 58, "Te": 30}, "density_g_per_cm3": 5.806, "youngs_modulus_gpa": null, "mean_coordination": 2.84, "mean_bond_length_angstrom": 2.815, "formation_energy_ev_per_atom": -0.01, "refractive_index": 5.139, "tauc_gap_ev": 0.442, "bulk_modulus_gpa": null, "shear_modulus_gpa": null, "hse06_gap_between_levels_at_gamma_ev": 0.442, "failures": ["It gave no response to a field. The electrons didn't reach self-consistency."], "structure_from_the_learned_potential": {"cubic_cell_side_angstrom": 14.641, "positions_angstrom": {"Ga": [[2.183, 5.962, 9.708], [1.863, 4.744, 12.986], [0.43, 11.504, 0.431], [4.821, 2.827, 14.403], [12.273, 12.859, 2.347], [14.3, 10.708, 4.116]], "S": [[13.483, 12.835, 4.218], [3.484, 4.767, 0.037], [12.09, 2.485, 6.548], [2.969, 4.337, 11.103], [13.335, 13.086, 0.336], [5.112, 11.717, 3.485]], "Sb": [[1.358, 2.317, 7.465], [3.978, 3.476, 8.004], [9.432, 8.03, 7.645], [1.638, 14.482, 5.891], [14.054, 10.444, 11.128], [0.334, 14.251, 12.447], [7.083, 10.231, 1.482], [6.977, 8.677, 9.401], [5.506, 7.83, 1.437], [4.97, 13.824, 11.923], [7.618, 5.47, 2.933], [14.39, 4.71, 9.374], [11.592, 11.664, 6.84], [10.693, 2.645, 11.49], [9.271, 3.948, 4.691], [8.859, 2.877, 8.568], [4.889, 1.911, 10.572], [12.168, 3.58, 2.49], [7.538, 4.824, 6.899], [6.731, 10.096, 11.983], [3.396, 9.229, 0.009], [11.367, 5.128, 12.809], [3.884, 6.593, 7.749], [4.911, 4.523, 3.589], [9.126, 10.663, 5.682], [1.555, 1.832, 1.994], [5.077, 10.901, 6.387], [13.82, 8.205, 7.6], [4.224, 7.682, 3.979], [12.999, 5.461, 6.931], [1.964, 8.342, 10.93], [9.223, 4.894, 0.602], [4.546, 13.513, 1.688], [9.687, 1.204, 6.333], [2.013, 4.682, 2.176], [8.677, 12.352, 3.302], [2.717, 12.321, 9.489], [5.704, 2.846, 5.843], [12.677, 6.311, 3.272], [9.284, 1.417, 0.947], [10.805, 7.228, 1.214], [7.752, 14.56, 12.226], [13.063, 0.761, 7.962], [12.959, 6.684, 10.918], [13.998, 4.985, 0.742], [7.493, 12.227, 7.399], [10.509, 6.492, 5.137], [14.098, 2.062, 4.075], [13.387, 2.131, 10.509], [3.093, 10.338, 2.995], [4.285, 9.484, 8.766], [8.89, 8.071, 3.281], [1.821, 10.662, 5.636], [8.598, 9.037, 13.929], [11.189, 12.156, 13.566], [5.148, 11.527, 14.297], [7.315, 6.461, 13.725], [1.588, 11.619, 12.682]], "Te": [[1.713, 0.36, 10.104], [1.798, 12.981, 2.199], [4.414, 7.824, 12.326], [6.454, 8.37, 5.524], [11.452, 1.12, 13.79], [12.197, 9.566, 13.136], [12.442, 9.233, 5.324], [1.468, 7.862, 5.919], [12.671, 13.057, 11.161], [0.329, 11.529, 8.239], [4.003, 13.712, 7.342], [7.784, 13.72, 0.378], [0.098, 2.933, 13.631], [0.927, 4.193, 5.276], [9.147, 6.384, 11.538], [8.813, 12.061, 11.312], [11.042, 9.936, 9.056], [10.48, 14.1, 8.488], [6.014, 2.349, 2.041], [14.555, 9.392, 1.866], [7.193, 14.242, 5.459], [10.76, 10.809, 1.963], [0.519, 7.065, 13.067], [10.682, 0.199, 3.131], [3.433, 1.069, 4.078], [6.601, 3.186, 12.543], [3.439, 0.601, 13.861], [10.841, 5.746, 8.838], [7.033, 0.773, 9.152], [6.046, 6.03, 9.663]]}}, "structure_relaxed_by_dft": {"cubic_cell_side_angstrom": 14.872, "positions_angstrom": {"Ga": [[2.328, 6.171, 9.853], [1.769, 4.87, 13.061], [0.373, 11.67, 0.532], [4.73, 2.857, 14.547], [12.468, 12.87, 2.439], [14.548, 10.735, 4.216]], "S": [[13.661, 12.83, 4.31], [3.365, 4.761, 14.84], [12.191, 2.618, 6.631], [3.01, 4.526, 11.253], [13.528, 13.254, 0.467], [5.13, 11.838, 3.537]], "Sb": [[1.597, 2.452, 7.582], [4.16, 3.646, 8.003], [9.489, 8.391, 7.894], [1.824, 14.785, 6.076], [14.219, 10.661, 11.356], [0.417, 14.393, 12.813], [7.168, 10.256, 1.615], [7.254, 8.486, 9.876], [5.558, 7.909, 1.363], [5.089, 14.105, 12.199], [7.699, 5.617, 2.989], [14.604, 4.884, 9.532], [11.869, 11.782, 6.906], [10.923, 2.693, 11.559], [9.38, 3.885, 4.515], [8.925, 2.996, 8.687], [4.828, 1.839, 10.593], [12.543, 3.489, 2.481], [7.757, 4.862, 6.804], [6.975, 10.504, 12.293], [3.572, 9.507, 14.77], [11.625, 5.145, 12.914], [4.078, 6.804, 7.897], [5.033, 4.549, 3.618], [9.379, 10.977, 5.633], [1.519, 1.765, 2.107], [5.333, 10.92, 6.521], [14.189, 8.271, 7.666], [4.339, 7.746, 3.956], [13.193, 5.579, 7.086], [1.902, 8.479, 11.136], [8.938, 4.947, 0.518], [4.566, 13.637, 1.86], [9.826, 1.318, 6.483], [2.032, 4.598, 2.131], [8.877, 12.697, 3.339], [2.763, 12.604, 9.68], [5.892, 2.906, 5.868], [12.666, 6.255, 3.194], [9.653, 1.51, 1.109], [10.81, 7.103, 1.131], [7.77, 0.216, 12.563], [13.26, 0.91, 8.0], [13.021, 6.817, 11.002], [14.35, 4.974, 0.805], [7.673, 12.364, 7.472], [10.659, 6.359, 5.218], [14.396, 2.1, 4.211], [13.609, 2.304, 10.557], [3.14, 10.381, 3.055], [4.719, 9.612, 8.973], [9.165, 8.127, 3.348], [1.894, 10.826, 5.661], [8.664, 9.202, 14.215], [11.343, 12.402, 13.823], [5.44, 11.731, 14.589], [7.285, 6.681, 13.843], [1.532, 11.698, 13.003]], "Te": [[1.546, 0.242, 10.348], [1.792, 13.135, 2.277], [4.377, 8.033, 12.43], [6.562, 8.513, 5.466], [11.516, 1.024, 13.849], [12.286, 9.801, 13.365], [12.663, 9.262, 5.487], [1.616, 7.991, 6.041], [12.923, 13.289, 11.459], [0.437, 11.64, 8.465], [4.113, 14.037, 7.601], [7.776, 14.367, 0.521], [14.791, 3.117, 13.628], [0.963, 4.235, 5.453], [9.222, 6.166, 11.768], [8.933, 12.493, 11.718], [11.075, 10.286, 9.226], [10.786, 14.339, 8.486], [6.072, 2.49, 1.914], [14.802, 9.494, 1.915], [7.35, 14.474, 5.643], [10.817, 10.956, 1.945], [0.496, 7.221, 13.247], [10.894, 0.003, 3.278], [3.49, 1.125, 4.122], [6.391, 3.261, 12.587], [3.468, 0.543, 14.118], [10.966, 6.086, 8.957], [7.18, 0.855, 9.386], [6.21, 5.853, 9.632]]}}, "structure_as_vasp_had_left_it": {"cubic_cell_side_angstrom": 14.865, "positions_angstrom": {"Ga": [[2.304, 6.154, 9.837], [1.767, 4.869, 13.061], [0.377, 11.669, 0.527], [4.736, 2.863, 14.549], [12.458, 12.872, 2.434], [14.54, 10.728, 4.21]], "S": [[13.649, 12.828, 4.317], [3.371, 4.777, 14.843], [12.202, 2.6, 6.634], [3.036, 4.535, 11.259], [13.525, 13.259, 0.456], [5.136, 11.836, 3.526]], "Sb": [[1.581, 2.441, 7.585], [4.156, 3.626, 8.021], [9.484, 8.385, 7.868], [1.819, 14.763, 6.071], [14.234, 10.645, 11.342], [0.424, 14.394, 12.812], [7.176, 10.245, 1.615], [7.226, 8.51, 9.843], [5.554, 7.9, 1.359], [5.083, 14.069, 12.218], [7.697, 5.624, 2.989], [14.597, 4.869, 9.533], [11.867, 11.78, 6.905], [10.896, 2.689, 11.545], [9.377, 3.882, 4.521], [8.93, 3.006, 8.706], [4.817, 1.837, 10.595], [12.527, 3.491, 2.474], [7.748, 4.873, 6.816], [6.95, 10.491, 12.273], [3.561, 9.508, 14.755], [11.606, 5.144, 12.911], [4.058, 6.786, 7.876], [5.022, 4.555, 3.628], [9.364, 10.959, 5.648], [1.525, 1.772, 2.096], [5.313, 10.934, 6.496], [14.184, 8.261, 7.668], [4.323, 7.736, 3.954], [13.186, 5.564, 7.074], [1.903, 8.475, 11.119], [8.949, 4.943, 0.517], [4.571, 13.647, 1.855], [9.831, 1.33, 6.484], [2.037, 4.616, 2.142], [8.868, 12.684, 3.335], [2.787, 12.592, 9.689], [5.894, 2.893, 5.872], [12.668, 6.263, 3.195], [9.639, 1.513, 1.114], [10.808, 7.119, 1.126], [7.767, 0.209, 12.564], [13.264, 0.885, 8.013], [13.014, 6.82, 10.993], [14.34, 4.994, 0.805], [7.659, 12.365, 7.484], [10.658, 6.36, 5.23], [14.388, 2.094, 4.207], [13.599, 2.286, 10.574], [3.136, 10.385, 3.038], [4.67, 9.612, 8.944], [9.16, 8.145, 3.349], [1.895, 10.829, 5.658], [8.665, 9.197, 14.195], [11.343, 12.396, 13.802], [5.436, 11.736, 14.572], [7.275, 6.671, 13.836], [1.554, 11.693, 12.994]], "Te": [[1.551, 0.249, 10.338], [1.787, 13.137, 2.28], [4.388, 8.032, 12.412], [6.553, 8.511, 5.468], [11.49, 1.006, 13.836], [12.295, 9.787, 13.354], [12.653, 9.255, 5.482], [1.614, 7.983, 6.022], [12.929, 13.284, 11.438], [0.46, 11.618, 8.459], [4.125, 14.036, 7.598], [7.771, 14.338, 0.538], [14.784, 3.11, 13.634], [0.969, 4.236, 5.447], [9.209, 6.172, 11.746], [8.927, 12.48, 11.702], [11.08, 10.267, 9.226], [10.773, 14.323, 8.486], [6.076, 2.487, 1.921], [14.804, 9.484, 1.908], [7.346, 14.472, 5.638], [10.813, 10.951, 1.93], [0.499, 7.224, 13.249], [10.887, 0.008, 3.289], [3.495, 1.122, 4.123], [6.397, 3.262, 12.584], [3.459, 0.551, 14.117], [10.962, 6.068, 8.955], [7.184, 0.849, 9.399], [6.204, 5.863, 9.626]]}}, "notes_on_the_results": {"why_null": "Values of youngs_modulus_gpa, bulk_modulus_gpa and shear_modulus_gpa that aren't known to be sound are left out."}, "run_times": ["melt and quench on a learned NEP in LAMMPS, and an anneal on PET-MAD-S 1.6, 6 runs (100 atoms): 898 to 1,168 s each on 4 vCPUs (AMD EPYC).", "r²SCAN+rVV10 relaxation in our DFT code, 6 runs (100 atoms): 64 to 272 s each on 8 vCPUs (AMD EPYC, Intel Xeon).", "r²SCAN optical spectrum and HSE06 levels in our DFT code, 6 runs (100 atoms): 130 to 266 s each on 16 vCPUs (AMD EPYC, Intel Xeon)."]}